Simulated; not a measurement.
{"formula": "HoNiGa4", "space_group": "Cmcm", "property": "electric field gradients and quadrupole couplings", "method": {"name": "r²SCAN", "program": "our DFT code", "known_error": "In our tests on 74 crystals, 83 quadrupole couplings of various elements lay typically 10% from the measured ones, and within 25% four times in five, though small ones can be far off."}, "notes": ["The gradients are for atoms at rest. Vzz is the tensor's principal value of largest size. A coupling is the size of eQVzz/h, for the isotope's tabulated quadrupole moment Q (Stone, IAEA, INDC(NDS)-0833, 2021). A site's number counts its element's sites in the structure's order.", "The gradient at Ni is less sure than the known error says. In our repeats of gradients over 0.3 × 10²¹ V/m² that passed our other checks, our DFT code's and VASP's sizes differed by over a quarter at 17 of 48 sites of Ni and 12 of 44 of Ir, against 4% of all others.", "In our tests on five metals of lanthanides with 4f in the core, each relaxed in both codes, our DFT code's and VASP's gradients at atoms other than the lanthanide and Pt differed by up to a quarter, and small ones and their asymmetries by more.", "Any hyperfine field from the 4f moments of Ho is left out.", "The remaining notes are on the crystal's structure and ground state.", "Ho is calculated as trivalent, with its 4f electrons held in the core, so their moment and levels are left out. Its PAW file is pslibrary's, regenerated with an added f projector that was set by agreement with VASP."], "caution": "Some of these results are doubtful; see the notes after them.", "structure": {"cell": {"a": 4.046, "b": 15.08, "c": 6.528}, "sites": [["Ho", "4c", 0, 0.3803, 0.25], ["Ni", "4c", 0, 0.7244, 0.25], ["Ga", "4a", 0, 0, 0], ["Ga", "4c", 0, 0.5707, 0.25], ["Ga", "8f", 0, 0.1856, 0.0519]], "relaxed_in": "r²SCAN", "starting_structure": "a measured one from the Crystallography Open Database"}, "values": {"sites": {"Ho": {"Vzz_1e21_V_per_m2": null}, "Ni": {"Vzz_1e21_V_per_m2": -1.72, "asymmetry": 0.35, "isotope": "61Ni", "quadrupole_coupling_size_MHz": 6.73, "highest_NQR_line_MHz": 3.43}, "Ga1": {"Vzz_1e21_V_per_m2": 5.05, "asymmetry": 0.9, "Vzz_axis": "at 47° to its shortest bond (to Ga)", "isotope": "69Ga", "quadrupole_coupling_size_MHz": 20.9, "highest_NQR_line_MHz": 11.8}, "Ga2": {"Vzz_1e21_V_per_m2": -10.7, "asymmetry": 0.14, "Vzz_axis": "along b (towards a neighbouring Ni)", "isotope": "69Ga", "quadrupole_coupling_size_MHz": 44.4, "highest_NQR_line_MHz": 22.3}, "Ga3": {"Vzz_1e21_V_per_m2": 6.35, "asymmetry": 0.71, "Vzz_axis": "at 49° to its shortest bond (to Ni)", "isotope": "69Ga", "quadrupole_coupling_size_MHz": 26.3, "highest_NQR_line_MHz": 14.2}}}, "ground_state": {"method": "r²SCAN", "program": "our DFT code", "energy_above_hull_meV_per_atom": 0, "magnetic_order_without_4f_moments": "none"}, "notes_on_the_results": {"notes": ["In 10²¹ V/m², Vzz comes out as +9.85 (asymmetry 0.16) at Ho. That isn't given as a value, since the 4f electrons are frozen as a round shell, which leaves out their own gradient.", "By Löwdin's projections, Ga1's p orbital along the axis of Vzz holds 0.60 electrons, and the two across it 0.73 each on average; Ga2's p orbital along the axis of Vzz holds 0.83 electrons, and the two across it 0.63 each on average; Ga3's p orbital along the axis of Vzz holds 0.68 electrons, and the two across it 0.81 each on average. These counts move charge from anions to cations, so they compare only between sites with like neighbours, and to about 0.03 electron. In our tests an imbalance of under 0.2 electron followed the gradient poorly.", "At Ni, a coarser mesh of k-points may change the gradient by up to a quarter, or by 0.04 × 10²¹ V/m² where it is small.", "Where the asymmetry is near 1, Vzz's sign and axis say little."]}, "run_times": {"this_property": ["Our DFT code, r²SCAN single point with electric field gradients, 2 runs (12 atoms): 12 s (480 k-points) and 27 s (1,080 k-points) on 16 vCPUs (AMD EPYC).", "Our DFT code, r²SCAN single point (12 atoms, 480 k-points): 18 s on 16 vCPUs (AMD EPYC).", "Together these used 15 vCPU-minutes."]}}